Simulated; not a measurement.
{"formula": "La4PdPTe2", "space_group": "P2/m", "property": "orbital make-up of the electronic states", "method": {"name": "r²SCAN+rVV10, with Löwdin's projections of the states", "program": "our DFT code", "known_error": "In our tests on 61 crystals, our DFT code and VASP agreed within 0.05 eV on a centre and 1 point on a share nine times in ten, but another choice of orbitals often changes a share by 10 to 60% of itself, and typically moves a centre by 0.1 eV, or by 0.3 for an early metal's d and 0.7 for a metal's p."}, "notes": ["Our DFT code projects the states on free atoms' orbitals, made orthogonal by Löwdin's method, and our own script averages over energy, so counts and shares are approximate.", "A shell's centre is the mean energy of the middle 80% of its filled states, over all its element's atoms, and its marks are the means around their 10% and 90% points. Its count includes its share of the bonds, so a formally empty shell has one too.", "Energies are from the Fermi level, and states are counted down to −12 eV, or −17 for La 5d, P 3p, Te 5s and Te 5p. A shell may have gaps between its marks, so its centre is a mean and needn't be a level. Weight in a distant band can pull a mark far out, and the centre too.", "Densities of states are of both spins, and are converged to about 5%, except beside narrow peaks and in dips. Those at the Fermi level are averaged over about 0.1 eV, so beside a steep edge they take in its tail.", "The rest of the states lies in shells that aren't named, such as most elements' outer s, or in no orbital, as between the atoms. Most metals' empty p shells aren't projected on, so their neighbours' counts and shares take in part of that weight.", "The d shell of La is wide enough to take in part of the neighbours' states, so its weight in the filled states and at the Fermi level can be too high.", "The f shell of La is empty in the free atom, so its count is mixed in from other states, and its weight in the filled states and at the Fermi level depends much on the projection.", "These states are calculated without spin–orbit coupling, which would split Te 5p."], "values": {"filled_shells": {"La 5d": {"electrons_per_atom": 2.1, "centre_eV": null, "lower_mark_eV": null, "upper_mark_eV": -0.2}, "La 4f": {"electrons_per_atom": 0.2, "centre_eV": -2.36, "lower_mark_eV": -4.4, "upper_mark_eV": -0.2}, "Pd 4d": {"electrons_per_atom": 9.2, "centre_eV": -3.46, "lower_mark_eV": -3.8, "upper_mark_eV": -3.0}, "P 3p": {"electrons_per_atom": 3.8, "centre_eV": -2.54, "lower_mark_eV": -3.5, "upper_mark_eV": -2.1}, "Te 5s": {"electrons_per_atom": 1.6, "centre_eV": -11.78, "lower_mark_eV": -11.9, "upper_mark_eV": -11.5}, "Te 5p": {"electrons_per_atom": 4.4, "centre_eV": -3.51, "lower_mark_eV": -4.4, "upper_mark_eV": -2.3}}, "states_at_the_fermi_level_per_eV_per_atom": 0.69, "mean_states_per_eV_per_atom_in_ranges_from_the_fermi_level": {"−1.5 to 0 eV": 0.25, "−0.3 to 0 eV": 0.78, "0 to 0.3 eV": 0.75, "0 to 1.5 eV": 0.83}, "shares_at_the_fermi_level_percent": {"La 5d": 75, "La 4f": 6, "Te 5p": 2, "Pd 4d": 2, "P 3p": 2, "the rest": 13}, "states_at_the_fermi_level_per_eV_per_atom_of_its_element": {"La 5d": 1.04, "La 4f": 0.086, "Pd 4d": 0.1, "P 3p": 0.086, "Te 5s": 0.011, "Te 5p": 0.065}}, "structure": {"cell": {"a": 7.658, "b": 4.345, "c": 7.791, "beta": 108.6}, "sites": [["La", "2m", 0.2655, 0, 0.779], ["La", "2n", 0.2432, 0.5, 0.2208], ["Pd", "1a", 0, 0, 0], ["P", "1e", 0.5, 0.5, 0], ["Te", "1f", 0, 0.5, 0.5], ["Te", "1g", 0.5, 0, 0.5]], "relaxed_in": "r²SCAN+rVV10", "starting_structure": "a calculated one from the Alexandria database"}, "ground_state": {"method": "r²SCAN+rVV10", "program": "our DFT code", "energy_above_hull_meV_per_atom": 74, "magnetic_order": "none"}, "notes_on_the_results": {"notes": ["Part of La 5d lies far down, among the s bands, which pull its lower mark down to −6.8 eV, and can pull its centre too, which comes out at −2.52 eV, so neither is given as a value.", "Within 1.5 eV of the Fermi level the density of states, per eV and atom and averaged over about 0.1 eV, is highest (1.63) at the upper end of that range. Unaveraged, it is under 0.002, as in a gap or a very light band, from about −1.63 to −0.78 eV."]}, "run_times": {"this_property": ["Our DFT code, r²SCAN+rVV10 single point with density of states (8 atoms, 200 k-points, 1,215-point k-mesh for the density of states): 22 s on 16 vCPUs (AMD EPYC)."]}}